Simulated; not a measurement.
{"formula": "Ca2Pt4CuP3", "space_group": "P-4m2", "property": "optical response and colour of a metal", "method": {"name": "r²SCAN", "program": "dft", "known_error": "In our tests on 21 metals, its reflectance near 633 nm missed the measured one by 4 percentage points in the median, but by 19 to 28 in copper, TiN and AuAl₂, and in an earlier test by 38 in VN."}, "notes": ["The spectrum is that of independent particles, without local fields or spin–orbit coupling. The free electrons' damping isn't calculated, but taken as 0.1 eV. The transitions between bands are smeared by 0.1 eV, and their lifetimes, which would smooth peaks and dips, are left out.", "A reflectance is a flat surface's at normal incidence, and the colour is that of its mirror reflection in daylight. They and ε are means over polarisations. The film is free-standing and has that mean ε, and the sunlight is AM1.5G. The sphere is far smaller than the wavelength, and a value for a range is a mean over photon energy.", "The lowest plasmon is taken as the first energy at which ε₁ rises through zero with an ε₂ under 2, or under 5 if that zero is sharp. The strongest peak of energy loss can lie far higher. Over 8 eV ε₁ often grazes zero, so the plasmon can be many eV wide, and another zero could have counted. Its energy hasn't been tested against measurement."], "structure": {"cell": {"a": 4.22, "c": 9.594}, "sites": [["Ca", "2g", 0, 0.5, 0.2559], ["Pt", "1a", 0, 0, 0], ["Pt", "1b", 0.5, 0.5, 0], ["Pt", "2g", 0, 0.5, 0.6292], ["Cu", "1c", 0.5, 0.5, 0.5], ["P", "1d", 0, 0, 0.5], ["P", "2g", 0, 0.5, 0.8684]], "relaxed_in": "r²SCAN", "starting_structure": "a calculated one from the Alexandria database"}, "values": {"unscreened_plasma_energy_of_free_electrons_eV": 4.27, "least_unscreened_plasma_energy_over_polarisations_eV": 3.23, "polarisation_of_plasmon_and_onset": "across c", "lowest_plasmon_eV": 14.9, "interband_onset_eV": null, "reflectance_percent": {"450 nm": 45, "550 nm": 46, "633 nm": 46, "650 nm": 46}, "permittivity_at_633_nm": {"ε1": 1.0, "ε2": 14}, "interband_ε2": {"0.5 eV": 38, "0.75 eV": 19, "1 eV": 17, "1.25 eV": 20, "1.5 eV": 18, "2 eV": 14, "3 eV": 9.3, "5 eV": 6.5}, "colour_CIELAB": {"L*": 73, "a*": 0, "b*": 1, "C*": 1}, "sunlight_absorbed_by_an_opaque_piece_percent": 48, "daylight_through_a_10_nm_film_percent": 33, "width_of_hyperbolic_range_eV": 0.0, "absorption_of_a_small_sphere_in_water_um2_per_um3": {"400 to 700 nm": 20, "700 to 1350 nm": 8.0}, "mean_interband_ε2_from_800_to_2500_nm": 20}, "ground_state": {"method": "r²SCAN", "program": "dft", "energy_above_hull_meV_per_atom": 119, "magnetic_order": "none"}, "notes_on_the_results": {"notes": ["The free electrons' plasma energy is 4.27 eV (4.7 across c and 3.2 along c). The plasmon is given for light polarised across c, where the crystal conducts best. That polarisation's ε₁ first rises through zero at 1.38 eV, but with an ε₂ of 14 that is too damped to count as a plasmon. The lowest zero that is sharp, or has little loss, is the plasmon at 14.90 eV.", "Up to 8 eV, the mean ε₂ of the transitions between bands has a local peak of 10 at 3.6 eV. For light polarised across c, the ε₂ of the transitions between bands is already over 1 at 0.3 eV, the lowest energy that is looked at, so no onset is given. A clear window, in which it stays under 1 just above the plasmon, is looked for only where the plasmon lies under 5 eV.", "At 633 nm, by axis, ε is 2.6 + 12i across c and −2.0 + 18i along c. Depending on the polarisation, it reflects 41% across c and 54% along c, a contrast of 13 points.", "Between 0.5 and 5 eV, a small sphere of it in water absorbs with its most prominent peak at 3.08 eV, where its cross-section for each volume is 36 μm² per μm³ and ε is −1.4 + 5.3i for the polarisation that absorbs most. By 5 eV that cross-section has risen further, to 55. The sphere's plasmon needs ε₁ near −3.5 and a small ε₂.", "From 1.73 eV to 3.19 eV, ε₁ is negative for one polarisation and positive for another, and that is the widest of several such stretches. But to count as hyperbolic it has to be larger in size than ε₂ in both, and no such range is 0.05 eV wide. Within that stretch it comes nearest at 2.44 eV, where ε is 4.1 + 11i across c and −6.0 + 12i along c."]}, "run_times": {"this_property": ["r²SCAN single point with independent-particle optics (10 atoms, 384 k-points, 192-point k-mesh for the optics, 147 bands, k·p interpolation between the k-points): 3.0 min on 4 vCPUs (Intel Xeon)."]}}